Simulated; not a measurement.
{"material": "amorphous Si₇₆Ga₂₄ oxide", "nominal_atomic_percent": {"Ga": 8.33, "O": 65.28, "Si": 26.39}, "how_its_cells_were_made": "The learned potential PET-MAD-S 1.6 cooled 6 melts of about 98 atoms (starting temperature 4100 to 4500 K) at 90 to 98 K/ps, with its pressure corrected to DFT's, to 45% of their starting temperature, and then to 300 K in a few ps. VASP, in r²SCAN+rVV10 without spin, then relaxed each glass's atoms and volume at 0 K. Springs kept the hot anions from pairing. So fast a quench leaves more disorder than a real glass has, and the composition may really crystallise or unmix.", "cells": 6, "density": {"method": "The volume that VASP's r²SCAN+rVV10 gave after the learned potential's quench.", "known_error": "It was 4% from the measured density (root mean square) in 45 oxide glasses and dense films.", "g_per_cm3": 2.73}, "thermal_conductivity": {"method": "Calculated by the harmonic theory of Allen and Feldman, in r²SCAN+rVV10 without spin, by our plane-wave PAW DFT code. That relaxed each cell's atoms again at its volume, to 0.003 eV/Å, and found its force constants by perturbation theory, at 500 eV and Γ. They were interpolated to 4×4×4 wavevectors, with the long-ranged forces of the Born charges. A mode's diffusivity sums its couplings to the others by the heat flux, and we gave that sum's delta function a Gaussian's standard deviation of 1.5 meV, which is four spacings of the lower half of the modes. The modes have Bose–Einstein statistics, and the structure is frozen at every temperature. Anharmonicity, the long free paths of sound waves, any electrons' heat and a film's interfaces are left out.", "known_error": "It usually reads low, and it failed its check on films. For about 55 bulk oxide glasses at room temperature, it gave a median 0.8 of the measured value, and 0.65 to 1.1 for eight in ten. About a quarter of those were measured as diffusivities, which we multiplied by our own heat capacities. For 19 oxide and nitride films the median was 0.8 too, but that range was 0.5 to 1.6, and it predicted the changes between one laboratory's films no better than assuming none. In–Zn and In–Ga–Zn oxides read 0.45 to 0.75, and no oxide of Hf or Zr could be checked. Other temperatures are nearly unchecked, and the cold values can be much lower still, as Si₃N₄'s was at 100 K.", "numerical_tests": "In tests on three to fourteen oxide cells each, other k-points, a higher cutoff or HSE06 moved the value at 300 K by under 2%. Twice the atoms moved Al₂O₃'s by 2%, and SiO₂'s by −1 ± 8%. VASP's force constants, with our own sum, agreed within 3% in two cells.", "at_300_k_w_per_m_k": 0.758, "its_standard_error_over_the_cells": 0.02, "by_cell_at_300_k_w_per_m_k": {"1": 0.754, "2": 0.795, "3": 0.674, "4": 0.776, "5": 0.76, "6": 0.788}, "thermal_diffusivity_at_300_k_mm2_per_s": 0.424, "by_temperature_w_per_m_k": {"100 K": 0.409, "150 K": 0.546, "200 K": 0.64, "250 K": 0.707, "300 K": 0.758, "400 K": 0.829, "500 K": 0.874, "600 K": 0.904}}, "minimum_thermal_conductivity": {"method": "Cahill and Pohl's formula, for comparison, with the speeds of sound from Voigt's averages of VASP's r²SCAN+rVV10 elastic constants. For those a learned potential proposed how the ions follow a strain.", "known_error": "For about 75 oxides and nitrides, the value at 300 K was a median 1.0 times the measured one, and 0.7 to 1.6 for eight in ten. Such cells' Young's moduli average about a fifth under the measured ones, so the speeds are probably a tenth low.", "longitudinal_and_transverse_speeds_km_per_s": [5.24, 3.12], "at_300_k_w_per_m_k": 0.96, "at_high_temperature_w_per_m_k": 1.1}, "thermodynamics": {"method": "Our harmonic sums over the same r²SCAN+rVV10 modes of our DFT code, at constant volume.", "known_error": "They weren't checked against measurements. They leave out anharmonicity, expansion, the glass transition and the configurational entropy.", "heat_capacity_j_per_g_k": {"100 K": 0.251, "150 K": 0.382, "200 K": 0.49, "250 K": 0.58, "300 K": 0.656, "400 K": 0.769, "500 K": 0.845, "600 K": 0.897}, "vibrational_entropy_at_300_k_j_per_k_and_mole_of_atoms": 15.4, "zero_point_energy_mev_per_atom": 97.8}, "vibrations": {"method": "Our sums over the same harmonic r²SCAN+rVV10 modes and Allen–Feldman diffusivities of our DFT code, with the cells pooled. A participation ratio is 1 where all atoms share a mode's energy equally.", "known_error": "They weren't checked against measurements. In four cells of various glasses, VASP's wavenumbers agreed within about 5 cm⁻¹ (root mean square). So small a cell describes the lowest band poorly, and overstates a localised mode's participation ratio.", "columns": ["per cent of the modes", "their mean diffusivity in mm²/s", "per cent of the conductivity at 300 K", "their mean participation ratio at Γ", "per cent of the infrared intensity at Γ, by the Born charges of every cell"], "by_wavenumber_per_cm": {"0 to 100": [7.1, 0.803, 21.6, 0.38, 0.2], "100 to 200": [13.7, 0.612, 30.5, 0.43, 1.3], "200 to 300": [12.3, 0.448, 18.7, 0.43, 2.2], "300 to 400": [12.2, 0.329, 12.1, 0.44, 4.0], "400 to 500": [11.2, 0.251, 7.4, 0.4, 8.6], "500 to 600": [6.7, 0.2, 2.9, 0.28, 5.3], "600 to 700": [5.7, 0.211, 2.2, 0.28, 3.9], "700 to 800": [5.8, 0.225, 1.9, 0.28, 4.6], "800 to 900": [5.5, 0.135, 0.9, 0.18, 8.8], "900 to 1000": [3.3, 0.054, 0.1, 0.08, 9.4], "1000 to 1100": [8.5, 0.156, 0.8, 0.19, 37.9], "1100 to 1200": [6.8, 0.258, 0.8, 0.19, 12.1], "1200 to 1300": [1.1, 0.18, 0.1, 0.09, 1.7]}}, "dielectric_response": {"method": "Perturbation theory in r²SCAN+rVV10 by our DFT code, on a shifted 2×2×2 mesh, with the ions' part from the harmonic modes at Γ. One soft mode can dominate that part in a cell, so these are medians over every cell.", "known_error": "These weren't themselves checked against measurements. In 356 oxide cells both constants were a median 2% above those of a method in VASP, whose static constant erred by about 25% against measured oxides. That one was 1.6 to 1.8 times too high for five of nine films with much La or Zr, and only 0.4 to 0.6 of the four highest measured constants, those of Nb₂O₅, SrTa₂O₆, LaLuO₃ and a bismuth borate.", "electronic_dielectric_constant": 2.33, "static_dielectric_constant": 4.94, "mean_born_charges_e": {"Ga": 2.67, "O": -1.64, "Si": 3.22}}, "run_times": ["r²SCAN+rVV10 relaxation, perturbation theory with a field and Allen–Feldman sums in our DFT code, 6 runs (98 atoms): 371 to 471 s each on 16 vCPUs (AMD EPYC)."]}